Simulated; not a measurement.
{"formula": "TbHI2", "space_group": "R3m", "property": "refractive index and optical absorption", "method": {"name": "r²SCAN+rVV10 by independent particles, moved to HSE06's gap, without excitons, local fields, phonons or spin–orbit coupling", "program": "our DFT code", "known_error": "We have no test with 4f electrons held in the core, and in our tests on 54 other crystals with direct gaps over 1.2 eV, it missed the refractive index measured below the gap by 3% on average."}, "notes": ["Local fields would lower the index and the absorption most for light polarised perpendicular to its layers. In our tests on four layered semiconductors, that index less the one within the layers was 0.2 to 0.6 too high, so a large birefringence may be half the real one, and a small one many times too small or of the wrong sign. If p, d or f levels of I form a band edge, spin–orbit coupling mixes them, which can brighten a weak or forbidden transition, though not one that parity forbids, and can shrink the spread between polarisations. The 4f electrons of Tb are held in the core, so every transition from or to them is missing, and the real crystal can absorb light below these onsets.", "The onsets share the error of HSE06's gap. In our tests on six semiconductors with 4f electrons in the core, HSE06's gap was narrower than the measured one, mostly an edge of absorption, by 0.35 eV on average and by up to 0.6.", "Coordinates of k are in the reciprocal axes of the conventional cell.", "The remaining notes are on the crystal's structure and ground state.", "Tb is calculated as trivalent, with its 4f electrons held in the core, so their moment and levels are left out. Its PAW file is pslibrary's, regenerated with an added f projector that was set by agreement with VASP.", "The gap in r²SCAN+rVV10 is usually too narrow, but the 4f levels that are left out, above all Pr's and Tb's, can really lie inside a wide gap, and make the real one narrower still.", "With spin–orbit coupling a gap in r²SCAN+rVV10 is usually too narrow, so it needn't be nearer the real one than the gap without.", "The ground state's values with spin–orbit coupling are our DFT code's without it, plus the changes that VASP finds in r²SCAN, since our DFT code can't add it with our PAW files that hold 4f electrons in the core."], "caution": "Some of these results are doubtful; see the notes after them.", "values": {"refractive_index_at_long_wavelengths": 2.32, "electronic_permittivity": 5.4, "refractive_index_at_589_nm": 2.43, "refractive_index_at_589_nm_by_polarisation": {"across c": 2.45, "along c": 2.41}, "birefringence_at_long_wavelengths": 0.025, "birefringence_at_589_nm": 0.04, "abbe_number": 16, "onset_of_direct_absorption_at_1_per_μm_eV": 3.98, "onset_above_band_gap_eV": 0.33, "onset_of_direct_absorption_at_10_per_μm_eV": 4.06, "direct_absorption_at_589_nm_per_μm": 0, "efficiency_of_an_ideal_solar_cell_0.5_μm_thick_by_direct_absorption_percent": 0.0}, "structure": {"cell": {"a": 3.987, "c": 23.151}, "sites": [["Tb", "3a", 0, 0, 0], ["H", "3a", 0, 0, 0.3333], ["I", "3a", 0, 0, 0.5754], ["I", "3a", 0, 0, 0.7579]], "relaxed_in": "r²SCAN+rVV10", "starting_structure": "a calculated one from the Open Quantum Materials Database"}, "ground_state": {"method": "r²SCAN+rVV10", "program": "our DFT code", "energy_above_hull_meV_per_atom": 0, "magnetic_order_without_4f_moments": "none"}, "notes_on_the_results": {"notes": ["Every transition is moved up by 0.40 eV, which makes the least direct gap 3.95 eV, as in HSE06. The band gap in HSE06 is 3.65 eV, and without phonons nothing is absorbed between the two.", "The transition across r²SCAN+rVV10's least direct gap, at the zone-boundary point k = (0, 0, 1.5), is forbidden or nearly so: its Kane energy 2|p|²/m is under 0.01 eV. The first transition at that point whose mean Kane energy is 1 eV or more lies 0.09 eV higher.", "Some polarisation reaches 1 per μm at 3.97 eV, and at 4.06 eV all of them do, a spread of 0.09 eV. By axis, it is first reached at 3.97 eV across c and 4.06 eV along c.", "Up to 11 eV, the mean ε₂, smoothed by 0.1 eV, has peaks of 11 at 6.0 eV, 11 at 6.6 eV and 5.1 at 9.1 eV.", "Spin–orbit coupling, which is left out, narrows the least direct gap by an estimated 0.18 eV, and may move the onsets by as much.", "The remaining notes are on the crystal's structure and ground state.", "The ground state's band edges weren't searched for again with spin–orbit coupling, so its gap with that may be too wide."]}, "run_times": {"this_property": ["Our DFT code, HSE06 single point with band energies (4 atoms, 50 k-points, bands at 3 k-points): 19 s on 16 vCPUs (Intel Xeon).", "Our DFT code, r²SCAN+rVV10 single point with independent-particle optics (4 atoms, 196 k-points, 48 bands, k·p interpolation between the k-points): 49 s on 4 vCPUs (Intel Xeon).", "Our DFT code, r²SCAN+rVV10 single point with independent-particle optics (4 atoms, 196 k-points, 1 k-point for the optics, 16 empty bands): 30 s on 4 vCPUs (Intel Xeon).", "Together these used 10 vCPU-minutes."]}}